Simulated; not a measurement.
{"fragment": "Al(N(CH3)2)(CH3)", "formula": "AlC3H9N", "face": "Mo(110)", "about": "Part of a network of reactions for the thermal atomic layer deposition of Mo on itself. The slab was cut from the crystal at rev-vdW-DF2's lattice (a = 3.149 Å), and is 6.7 Å thick, with its lowest 50% of atoms held. In rev-vdW-DF2's tests of this slab with Cl, CO and an adatom, a finer k-mesh than the energies' moved an energy of adsorption by up to 0.03 eV (1.5%), a wider cell (where the site was the same) by 0.02 eV (0.8%), and more held layers by 0.02 eV (0.9%), where the percentages are of those energies' mean size. ", "method": "Plane-wave PAW DFT. rev-vdW-DF2 made the structures and vibrations, from starts that learned potentials proposed, and r²SCAN+rVV10, optB88-vdW and RPBE are single points on those structures. optB88-vdW is close kin to rev-vdW-DF2, so their agreement shows little, and RPBE has no dispersion, so it binds large fragments too weakly. A star marks what is adsorbed. Each fragment is alone in its cell on a clean face, where a film that grows is crowded and rough. Energies are electronic, with no zero-point energy unless they say so. The slab is Mo64, with its lowest 32 atoms held, in a cell of 1.12 nm² by 25 Å, with a dipole correction. Its k-mesh is 2×2 shifted for structures and 3×3 for energies, which are extrapolated from a Gaussian smearing of 0.2 eV. Each energy had a search for lower electronic states. rev-vdW-DF2's also tested for a magnet, and the other methods have spin only where it found one. Free molecules and solids were relaxed in rev-vdW-DF2 too, in cells and meshes of their own, and each method has one cutoff for them and the slab. Atoms count as bonded within 1.22 times the sum of their covalent radii plus 0.1 Å, and hollows of different stacking aren't told apart. Wavenumbers are with the slab held still, so by the reduced mass the stretch of a bond to one of its atoms is too low, by up to about half where that atom is much the lighter.", "search": "The learned potential PET-MAD relaxed 112 starts, which were made by docking it at random sites. It then tried 96 changes to the lowest. Another learned potential relaxed 144 more starts. DFT relaxed 5 of the proposed structures.", "known_errors": ["Against 9 binding energies of H, O and small molecules on Ru, Rh and Ir, derived from measurements, the mean absolute error was 0.33 eV (29% of the mean size) in rev-vdW-DF2, 0.49 (43%) in r²SCAN+rVV10, 0.33 (29%) in optB88-vdW and 0.29 (25%) in RPBE. In rev-vdW-DF2, all of them were too strong. RPBE's error is mostly that of NH₃ and two alkanes, which it binds too weakly or not at all. In rev-vdW-DF2, 7 differences between them of over 0.2 eV (0.61 on average) were 25% off, and 100% had the right sign. So rev-vdW-DF2 missed our pass mark (0.2 eV and 25%, with differences under 50% off and 85% right in sign). Trends between faces are barely tested. No measured case had a halogen, a precursor or a large ligand, or was on Mo or a compound.", "In all 26 whole reactions that were checked against tabulated enthalpies (of metal halides, carbonyls and RuO₄), all four methods put the way from the gaseous precursor to the film too far uphill, by a mean 1.6 to 1.9 eV a molecule (47% to 57% of the mean size). Their spread doesn't show this error, and how it's shared among the steps is unknown.", "A random 75 early fragments were searched again, about three times as hard and from another seed. In rev-vdW-DF2 that found a state over 0.1 eV lower (3% of a mean formation energy) in 6 of them, by at most 0.8 eV. The larger ones among them had had about 50 to 65 starts on PET-MAD, where later ones have 112."], "first_starts_that_became_something_else_on_PET-MAD": {"Al(N(CH3)2)* + CH3*": 9, "Al(N(CH3)2)(CH2)* + H*": 1, "Al(CH3)* + N(CH3)2*": 1}, "formation_energy_eV": {"reaction": "Al(solid) + 3 CH4(g) + NH3(g) → Al(N(CH3)2)(CH3)* + 3 H2(g)", "rev-vdW-DF2": 0.13, "r²SCAN+rVV10": 0.25, "optB88-vdW": -0.06, "RPBE": 1.68, "range": "1.74 eV, 328% of their mean size (0.31 eV without RPBE)", "signs": "differ"}, "in_rev-vdW-DF2": {"bonded": "Al to 4 Mo; N to 1 Mo", "bonds_to_the_slab_Å": {"Al1–Mo(s)": [2.66, 2.76, 3.06, 3.21], "N10–Mo(s)": [2.24]}, "own_bonds_Å": {"Al1–C2": 1.97, "Al1–N10": 1.95, "C6–N10": 1.47, "N10–C11": 1.47}, "bader_charge_e": 0.06, "bader_charges_e": {"Al1": 1.51, "C2": -0.7, "C6": 0.28, "N10": -1.32, "C11": 0.28}, "work_function_eV": {"clean": 4.84, "with_it": 4.3}, "d_band_centre_of_the_bonded_atoms_when_clean_eV": -0.21, "largest_move_of_a_slab_atom_Å": 0.15, "wavenumbers_cm-1": "30 55 71 79 92 108 150 172 210 215 241 263 331 442 507 607 616 660 901 1009 1057 1098 1108 1154 1192 1367 1388 1395 1399 1410 1420 1430 1439 2785 2850 2901 2906 2926 2937 2964 2998 3025", "poses_and_their_eV_above_it_on_the_structures_mesh": [["Al to 4 Mo; N to 1 Mo", 0.0], ["Al to 3 Mo; N to 1 Mo", 0.04], ["Al to 3 Mo; N to 1 Mo", 0.32], ["Al to 3 Mo; C to 2 Mo; H to 1 Mo; N to 1 Mo", 0.56]], "structure_Å": "Al1 0.00 0.00 2.24; C2 0.42 0.69 4.04; H3 1.00 -0.05 4.62; H4 1.00 1.62 3.98; H5 -0.51 0.90 4.59; C6 -0.23 -2.79 2.98; H7 -0.65 -3.77 2.68; H8 0.83 -2.76 2.68; H9 -0.28 -2.74 4.09; N10 -0.98 -1.68 2.37; C11 -2.31 -1.62 3.01; H12 -2.89 -0.76 2.61; H13 -2.22 -1.50 4.10; H14 -2.88 -2.54 2.81; Mo(s) -0.94 -1.53 0.14; Mo(s) -1.80 1.09 0.02; Mo(s) 1.81 -1.45 0.02; Mo(s) 0.91 1.09 0.00"}, "run_times": ["a search for a fragment's poses with the learned potential PET-MAD (78 atoms): 406 s on 16 vCPUs (Intel Xeon).", "relaxations with a learned potential, and not DFT (78 atoms): 27 s on one shared H100.", "rev-vdW-DF2 relaxation of a slab, 6 runs (64 to 78 atoms): 29 to 258 s each on 16 vCPUs (AMD EPYC).", "rev-vdW-DF2 single point on a slab, with a search for lower electronic states, 4 runs (64 to 78 atoms): 20 to 449 s each on 16 vCPUs (AMD EPYC, Intel Xeon).", "r²SCAN+rVV10 single point on a slab, with a search for lower electronic states, 2 runs (64 to 78 atoms): 166 to 1,066 s each on 16 vCPUs (AMD EPYC, Intel Xeon).", "optB88-vdW single point on a slab, with a search for lower electronic states, 2 runs (64 to 78 atoms): 41 to 59 s each on 16 vCPUs (AMD EPYC).", "RPBE single point on a slab, with a search for lower electronic states, 2 runs (64 to 78 atoms): 45 s each on 16 vCPUs (AMD EPYC).", "rev-vdW-DF2 force constants of an adsorbate by finite differences in the DFT code, 3 runs (78 atoms): 757 to 1,303 s each on 16 vCPUs (AMD EPYC, Intel Xeon)."]}